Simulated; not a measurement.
{"formula": "FeSe2", "space_group": "Pnnm", "property": "the elastic constants, and the bulk, shear and Young's moduli", "method": {"name": "small strains, starting from the crystal as relaxed in revTPSS", "program": "VASP 6.6.1", "run_in": "revTPSS", "as_run": ["VASP strained the relaxed crystal, in revTPSS."], "in_general": "The cell is strained slightly along each independent direction, its atoms are relaxed, and the elastic constants are read from the stresses, in the ground state's own method and magnetic order. The moduli are Hill's means for a dense polycrystal at 0 K. They say how a perfect crystal gives at first, and nothing of when it yields or breaks. Our DFT code, VASP or ABINIT gives the forces and stresses, and our own scripts fit the constants to them. Outside our DFT code they also relax the atoms, and they correct VASP's stress for its cutoff."}, "notes": ["VASP strained the relaxed crystal, in revTPSS."], "values": {"bulk_modulus_in_GPa": 129, "shear_modulus_in_GPa": 100, "Young's_modulus_in_GPa": 238}, "structure": {"cell": {"a": 4.758, "b": 5.723, "c": 3.556}, "sites": [["Fe", "2a", 0, 0, 0], ["Se", "4g", 0.2169, 0.3676, 0]], "relaxed_in": "revTPSS", "starting_structure": "a measured one from the Crystallography Open Database"}, "notes_on_the_results": {"notes": ["Elastic constants in GPa (atoms relaxed under strains of about 1%, x along a and y in the plane of a and b): C₁₁ = 237, C₁₂ = 46.2, C₁₃ = 92.0, C₂₂ = 316, C₂₃ = 42.9, C₃₃ = 246, C₄₄ = 73.1, C₅₅ = 110, C₆₆ = 124.", "A polycrystal, by Hill's mean: bulk modulus 129 GPa, shear modulus 99.5 GPa, Young's modulus 238 GPa, Poisson's ratio 0.19."]}, "run_times": {"this_calculation": ["The learned potential PET-OMat, finite-difference Hessian to precondition DFT's relaxation, 6 runs (6 atoms): 8 to 10 s each on 4 vCPUs (AMD EPYC), summing to 57 s.", "VASP, revTPSS relaxation in a fixed cell for the elastic constants, 6 runs (6 atoms, 480 k-points): from 3.2 min (2 steps) to 4.8 min (3 steps) on 16 vCPUs, summing to 23 min.", "Together these used 6.3 vCPU-hours."]}}